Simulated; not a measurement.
{"formula": "Sc2NiGeSi", "space_group": "C2/m", "property": "a calculation that gave no result", "of": {"calculation": "magnetocrystalline anisotropy", "settings": {"functional": "r2SCAN", "self-consistent": false}}, "method": {"name": "magnetocrystalline anisotropy, for the crystal as relaxed in r²SCAN", "program": "dft"}, "notes": ["The remaining notes are on the crystal's structure and ground state.", "r²SCAN can give a metal moments that are too large, or that the real one lacks, and can choose the wrong order."], "structure": {"cell": {"a": 9.828, "b": 3.986, "c": 9.54, "beta": 118.27}, "sites": [["Sc", "4i", -0.0024, 0, 0.1701], ["Sc", "4i", 0.1841, 0, 0.6058], ["Ni", "4i", 0.2717, 0, 0.1304], ["Ge", "4i", 0.4805, 0, 0.6247], ["Si", "4i", 0.357, 0, 0.9332]], "relaxed_in": "r²SCAN", "starting_structure": "a calculated one from the Open Quantum Materials Database"}, "ground_state": {"method": "r²SCAN", "program": "dft", "energy_above_hull_meV_per_atom": 2, "magnetic_order": "ferromagnetic"}, "notes_on_the_results": {"notes": ["The anisotropy is not settled, since the spins' response to spin–orbit coupling could not be solved."]}, "run_times": {"this_calculation": ["r²SCAN single point with force-theorem magnetic anisotropy, stopped by an error (10 atoms, 288 k-points, spin-polarised): 48 s on 16 vCPUs (AMD EPYC)."]}}